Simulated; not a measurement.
{"formula": "RbK2GdCr2O8", "space_group": "C2", "property": "orbital make-up of the electronic states", "method": {"name": "r²SCAN+U (U = 1 eV on Cr), with Löwdin's projections of the states", "program": "our DFT code", "known_error": "In our tests on eleven compounds of Cr to Ni, VASP's U, which acts on other orbitals than our DFT code's, gave the d states 1 to 9 points more of the valence edge, in one made the lowest empty state another band's, and moved the d states' centre up by up to 0.4 eV and the anion's p down by up to 0.6 in the five where those were compared, while another choice of orbitals often changes a share by 10 to 60% of itself."}, "notes": ["Our DFT code projects the states on free atoms' orbitals, made orthogonal by Löwdin's method, and our own script averages over energy, so counts and shares are approximate.", "A shell's centre is the mean energy of the middle 80% of its filled states, over all its element's atoms, and its marks are the means around their 10% and 90% points. Its count includes its share of the bonds, so a formally empty shell has one too.", "What a shell has below the lowest energy that is counted, as in the 2s bands of N, O and F, is left out, so its count can be short.", "r²SCAN puts Gd's filled 4f states about 3 eV too high, and its empty ones too low.", "Energies are from the valence-band top, and states are counted down to −12 eV, or −17 for Rb 4p and K 3p. A shell may have gaps between its marks, so its centre is a mean and needn't be a level. Weight in a distant band can pull a mark far out, and the centre too.", "The U lowers the filled states of the shell that it acts on and raises the empty ones, so these figures depend on its size.", "The shares of the highest filled and the lowest empty state are means over any states that are degenerate with them. Those within 0.3 eV can differ, since a flatter band nearby can outweigh that state.", "The rest of the states lies in shells that aren't named, such as most elements' outer s, or in no orbital, as between the atoms. Most metals' empty p shells aren't projected on, so their neighbours' counts and shares take in part of that weight.", "The d shell of Gd is wide enough to take in part of the neighbours' states, so its weight in the filled states can be too high.", "These states are calculated without spin–orbit coupling, which would split Gd 4f and Rb 4p.", "The remaining notes are on the crystal's structure and ground state.", "In our tests on oxides, the gap in r²SCAN with a U missed measured ones by 0.5 eV on average, and was about as often too wide as too narrow.", "r²SCAN+U can choose the wrong magnetic order, or give one to a crystal that really has none.", "With a U, an order of the d orbitals can distort a crystal far more than it really does."], "caution": "The crystal's structure or ground state is in some doubt; see the notes after the results.", "structure": {"cell": {"a": 10.264, "b": 5.935, "c": 7.618, "beta": 90.05}, "sites": [["Rb", "2a", 0, 0, 0], ["K", "4c", 0.1674, 0.5209, 0.3192], ["Gd", "2b", 0, 0.0199, 0.5], ["Cr", "4c", 0.1663, 0.5233, 0.7639], ["O", "4c", 0.0882, 0.2904, 0.6839], ["O", "4c", 0.0885, 0.7556, 0.6732], ["O", "4c", 0.1686, 0.5582, 0.976], ["O", "4c", 0.1792, 0.0247, 0.3252]], "relaxed_in": "r²SCAN+U (U = 1 eV on Cr)", "starting_structure": "a calculated one from the Open Quantum Materials Database"}, "values": {"filled_shells": {"Rb 4p": {"electrons_per_atom": 6.0, "centre_eV": -10.69, "lower_mark_eV": -10.7, "upper_mark_eV": -10.6}, "K 3p": {"electrons_per_atom": 6.0, "centre_eV": -13.59, "lower_mark_eV": -13.6, "upper_mark_eV": -13.5}, "Gd 5d": {"electrons_per_atom": 1.2, "centre_eV": -4.51, "lower_mark_eV": -5.8, "upper_mark_eV": -2.1}, "Gd 4f": {"electrons_per_atom": 7.1, "centre_eV": -3.93, "lower_mark_eV": -4.6, "upper_mark_eV": -3.3}, "Cr 3d": {"electrons_per_atom": 3.9, "centre_eV": -4.97, "lower_mark_eV": -5.7, "upper_mark_eV": -1.6}, "O 2p": {"electrons_per_atom": 4.9, "centre_eV": -3.92, "lower_mark_eV": -5.5, "upper_mark_eV": -2.4}}, "shares_within_0.3_eV_of_the_valence_band_top_percent": {"Cr 3d": 46, "O 2p": 45, "Gd 5d": 3, "the rest": 5}, "shares_within_0.3_eV_of_the_conduction_band_bottom_percent": {"Cr 3d": 54, "O 2p": 38, "Gd 5d": 3, "the rest": 6}, "shares_of_the_highest_filled_state_percent": {"O 2p": 50, "Cr 3d": 45, "the rest": 5}, "shares_of_the_lowest_empty_state_percent": {"Cr 3d": 53, "O 2p": 35, "Gd 5d": 5, "the rest": 6}, "other_spins_edge_below_the_valence_band_top_eV": 2.19, "other_spins_edge_above_the_conduction_band_bottom_eV": 0.79, "top_and_bottom_have_opposite_spins": false}, "ground_state": {"method": "r²SCAN+U", "program": "our DFT code", "energy_above_hull_meV_per_atom": 73, "magnetic_order": "ferromagnetic", "kind_of_order_is_decided_in_this_method": false}, "notes_on_the_results": {"notes": ["The highest energy at which Rb 4p holds most of the states is −10.63 eV, and the next band begins 4.65 eV above that. The highest energy at which K 3p holds most of the states is −13.53 eV, and the next band begins 2.80 eV above that.", "The remaining notes are on the crystal's structure and ground state.", "The crystal's relaxation began in space group P-3m1 with 14 atoms in the primitive cell, and didn't keep that symmetry.", "The magnetic order is undecided, since the lowest states are too close to rank with confidence.", "The electrons with a U may settle in several states, and this is the lowest that a search found in this cell."]}, "run_times": {"this_property": ["Our DFT code, r²SCAN+U single point with density of states (14 atoms, 144 k-points, 968-point k-mesh for the density of states, spin-polarised): 4.0 min on 16 vCPUs (Intel Xeon)."]}}